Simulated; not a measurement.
{"title": "Diffusion of Fe through IrAl, by Ir vacancies", "series": ["Fe in intermetallic compounds, on a host atom's site", "Guests in IrAl, on the Ir site"], "method": "Plane-wave PAW DFT in our DFT code, in a neutral periodic cell of the ideal crystal, of fixed size, at 0 K, with no zero-point energy or spin–orbit coupling. The learned potential PET-OMat-S 1.0 proposed starting structures, and gives none of the values. r²SCAN relaxed them with quicker settings: a 2×2×2 k-mesh, a smearing of 0.2 eV, coarser grids, larger cores for a host's late metals, and plane waves that fade out around 390 eV. r²SCAN's energies are single points at those structures, on a 5×5×5 mesh (interpolated from a coarser one) with that cutoff at 570 eV and a search for lower electronic and magnetic states, and are extrapolated from a smearing of 0.1 eV to none. PBEsol, RPBE and optB86b-vdW gave single points on the coarse mesh, with spin only where r²SCAN has moments and with those structures stretched to each one's own lattice, and take r²SCAN's correction for the mesh.", "search": "The potential found 6 forms and tried 39 paths between them. r²SCAN then made 7 relaxations, screened the saddles that could matter by single points, and made 4 climbing-image elastic bands, from bent starts. No saddle's vibrations were calculated. The search allows one vacancy, within 5.4 Å of the guest, and at most one host atom on a wrong site, so it leaves out clusters of vacancies. This is diffusion through the perfect lattice, while in a real film grain boundaries are often much faster.", "definitions": "The migration barrier is the highest saddle of the lowest path found on which the guest can travel without end, over the defect's lowest form. The pair has to travel as a whole, so the vacancy must also get round the guest, or leave it and come back. A binding energy is positive where the two attract. The activation energies are the highest saddle over the lone guest on its site, with and without the cost of making the vacancy, and hold at low temperature while few guests are paired. But where a vacancy costs less than the binding energy, most guests on these sites are paired in equilibrium, so the one with equilibrium vacancies counts from the pair, and equals the migration barrier. Clusters aren't allowed for. A guest that prefers another sort of site has to pay that difference too. A removed host atom joins its own pure element (face-centred cubic Ir; face-centred cubic Al), so energies for different sites aren't for one equilibrium. A relaxation volume is by how much the defect would swell a free crystal, and directions are on the conventional cell's three axes.", "known_errors": "Against measurements, the main method's activation energies with equilibrium vacancies, taken at a pure element's chemical potential or midway between the two and not at these records' narrower limits, were 51% off on average (2.25 eV, and at worst 101% too high, for Mo in MoSi₂) for 10 cases in TiC, ZrC, NbC, NiAl, MoSi₂, TiSi₂, CoSi₂ and TiN, and 9 were too high. That misses our mark for the values. The other functionals erred alike. The cell's size and the search's limits explain a part. The rest, which wasn't tested, is probably that real samples are off stoichiometry, and diffuse by clusters of defects or along boundaries. So diffusion in a real film may be many decades faster. The barrier wasn't checked apart from the other terms. In tests, a final mesh 1.6 times as dense moved 9 barriers by 0.01 eV on average (0.4% of their size, and 0.03 eV at most), and 21 vacancies' formation energies by 0.03 eV on average (1.4% of their size, and 0.13 eV at most). Cells of twice the size moved 14 barriers by 0.09 eV on average (3.0% of their size, and 0.39 eV at most), and 12 vacancies' formation energies by 0.07 eV on average (2.3% of their size, and 0.29 eV at most). VASP in our DFT code's place moved 7 barriers by 0.01 eV on average (0.3% of their size, and 0.02 eV at most), and 4 vacancies' formation energies by 0.01 eV on average (0.3% of their size, and 0.02 eV at most). The search can miss a lower path or form. Of 53 routes that a test searched again, twice as hard and with other potentials, 4 ended with a saddle or a resting form over 0.1 eV lower, and 2 with one that much higher, by up to 23% of the barrier. Binding energies are less sure in proportion. The denser mesh moved 7 of them by 0.03 eV on average (9% of their size, and 0.06 eV at most), and the larger cells moved 10 by 0.04 eV (10%, and 0.14 eV at most).", "doubts": ["Some of these results are doubtful; see the notes after them."], "host": {"name": "IrAl", "structure": "CsCl type", "space_group": "Pm-3m (221)", "r²SCAN lattice constants, Å": [2.994, 2.994, 2.994], "r²SCAN bulk modulus, GPa": 250, "supercell": "108 sites, at least 12.7 Å from their images", "formation energy, eV per atom": {"r²SCAN": -1.04, "PBEsol": -0.93, "RPBE": -0.92, "optB86b-vdW": -0.93}, "r²SCAN mean Bader charges, e": {"Ir": -2.33, "Al": 2.33}}, "values": {"migration barrier, eV": {"r²SCAN": 4.88, "PBEsol": 4.67, "RPBE": 4.33, "optB86b-vdW": 4.43}, "vacancy's formation energy, eV": {"against pure Ir": {"r²SCAN": 0.61, "PBEsol": 0.62, "RPBE": 0.56, "optB86b-vdW": 0.57}}, "binding energy of the lowest pair, eV": {"r²SCAN": -0.2, "PBEsol": -0.09, "RPBE": -0.07, "optB86b-vdW": -0.07}, "activation energy at a fixed concentration of vacancies, eV": {"r²SCAN": 5.07, "PBEsol": 4.76, "RPBE": 4.39, "optB86b-vdW": 4.5}, "r²SCAN binding energy of a pair 5.19 Å apart, eV": -0.23, "the path's highest hop that moves the guest": {"in which": "the guest moves 2.46 Å and an atom of Al moves 2.38 Å", "its top over the lowest pair, eV": {"r²SCAN": 2.98, "PBEsol": 3.52, "RPBE": 3.06, "optB86b-vdW": 3.4}}, "directions": "That barrier is for travel in all three dimensions.", "agreement": "r²SCAN, PBEsol, RPBE and optB86b-vdW put the migration barrier from 4.33 to 4.88 eV, a spread of 11% of r²SCAN's value."}, "rates": {"about": "Each is log₁₀ of a rate in s⁻¹, as ν exp(−E/kT) with that functional's energy. ν is 3.6 THz, the frequency in a sine-shaped well of the limiting hop's r²SCAN height, length and mass. That leaves out the entropy and the number of equivalent hops, which can add two or more decades, and an error of 0.1 eV is 0.75 decades at 400 °C.", "one pair's passages over the highest saddle": {"100 °C": {"r²SCAN": -53.3, "PBEsol": -50.5, "RPBE": -45.9, "optB86b-vdW": -47.3}, "400 °C": {"r²SCAN": -24.0, "PBEsol": -22.4, "RPBE": -19.8, "optB86b-vdW": -20.6}, "800 °C": {"r²SCAN": -10.3, "PBEsol": -9.4, "RPBE": -7.8, "optB86b-vdW": -8.3}}}, "the lowest form, in r²SCAN": {"form": "The guest is on a site of Ir, 0.01 Å from its centre. Empty site: Ir (4.2 Å from the guest).", "guest's nearest atoms' distances, Å": {"Al": [2.52, 2.52, 2.52, 2.53, 2.53, 2.53, 2.57, 2.57], "Ir": [2.99, 2.99, 2.99, 2.99, 3.0, 3.0]}, "guest's Bader charge, e": -1.01, "guest's Bader volume, Å³": 15.5, "guest's moment, μB": 0.61, "relaxation volume, Å³": -9.2, "atoms around the guest (x y z from it, Å)": "Al -1.46 1.45 1.46; Al 1.46 1.45 -1.46; Al -1.46 -1.46 1.46; Al 1.46 -1.46 -1.46; Al -1.47 1.46 -1.47; Al -1.46 -1.46 -1.47; Al 1.53 1.40 1.53; Al 1.53 -1.40 1.53; Ir 0.00 2.99 0.00; Ir 0.00 -2.99 0.00; Ir -0.03 0.00 2.99; Ir 2.99 0.00 -0.03; Ir -0.01 0.00 -3.00; Ir -3.00 0.00 -0.01"}, "the highest saddle, in r²SCAN": {"on a hop in which": "an atom of Ir moves 3.04 Å", "that atom's nearest atoms' distances, Å": {"Al": [2.2, 2.33, 2.35, 2.53]}, "guest's nearest atoms' distances, Å": {"Al": [2.24, 2.42, 2.49, 2.49, 2.5, 2.61, 2.61, 2.64], "Ir": [2.91]}, "guest's Bader charge, e": -1.36, "guest's Bader volume, Å³": 16.2, "guest's moment, μB": 1.16, "relaxation volume, Å³": -1.3, "guest's moment in the other methods, μB": {"PBEsol": 0.0, "RPBE": 0.57, "optB86b-vdW": 0.0}, "atoms around the guest (x y z from it, Å)": "Al 1.19 -1.48 1.20; Al -1.39 1.41 -1.39; Al -1.36 1.37 1.58; Al 1.58 1.37 -1.35; Al -1.39 -1.55 -1.39; Al 1.55 -1.55 -1.42; Al -1.42 -1.55 1.55; Al 1.64 1.27 1.63; Ir 0.12 2.91 0.12; Ir 0.10 -0.08 -2.92; Ir -2.92 -0.08 0.10; Ir 0.09 -0.12 3.11; Ir 3.12 -0.12 0.09; Ir 0.04 -3.17 0.03"}, "path": {"about": "Energies here are r²SCAN's with the quicker settings, over form A, which is the lowest with the final ones. These hops can be repeated without end, and each round advances the guest by 2.12 Å along [1 -1 0] on average.", "forms": {"A": {"energy, eV": 0.0, "form": "The guest is on a site of Ir, 0.01 Å from its centre. Empty site: Ir (4.2 Å from the guest)."}, "B": {"energy, eV": 0.04, "form": "The guest is on a site of Ir, 0.01 Å from its centre. Empty site: Ir (5.2 Å from the guest)."}, "C": {"energy, eV": 2.28, "form": "The guest is on a site of Al, 0.12 Å from its centre. Empty or shared site: Ir (2.5 Å from the guest). An atom of Al (2.5 Å from the guest) stands on a site of Ir."}}, "hops": [{"from": "A", "to": "B", "in which": "an atom of Ir moves 3.04 Å", "top, eV": 4.84}, {"from": "B", "to": "A", "in which": "an atom of Ir moves 3.04 Å", "top, eV": 4.84}, {"from": "A", "to": "C", "in which": "the guest moves 2.46 Å and an atom of Al moves 2.38 Å", "top, eV": 2.95}, {"from": "C", "to": "C", "in which": "an atom of Al moves 2.31 Å and an atom of Al moves 2.31 Å", "top, eV": 3.19}, {"from": "C", "to": "A", "in which": "the guest moves 2.46 Å and an atom of Al moves 2.38 Å", "top, eV": 2.95}]}, "notes_on_the_results": {"doubts": ["In r²SCAN this ideal crystal would gain by forming vacancies at any chemical potentials, so a real one probably differs from it, and nothing is given for an equilibrium.", "In r²SCAN the guest and a vacancy on the Ir sites still repel by 0.23 eV when 5.19 Å apart. If that comes from the cell's size, that site's solution, binding and activation energies are off by up to as much.", "A host atom's hop limits the path, and atoms can take wrong sites well under its top. Cycles with two host atoms on wrong sites weren't tried, so the barrier is an upper bound."]}, "run_times": ["r²SCAN relaxation of the perfect supercell, in our DFT code (108 atoms): 48 s on 16 vCPUs (AMD EPYC).", "r²SCAN single points at the full cutoff, on the fine mesh with a search for lower electronic states, and on the coarse mesh, in our DFT code, 7 runs (107 to 108 atoms): 35 to 49 s each on one H100.", "single points in PBEsol, RPBE, optB86b-vdW, in our DFT code, 4 runs (107 to 108 atoms): 11 to 96 s each on one H100.", "relaxations of a reference crystal or molecule in each functional, in our DFT code, 8 runs (1 to 2 atoms): 6 to 29 s each on 8 vCPUs (AMD EPYC).", "a search for forms and paths with the learned potential PET-OMat-S 1.0, which only proposes structures (107 atoms): 508 s on 8 vCPUs (AMD EPYC).", "a stretch of the search for the lowest path, which is many r²SCAN relaxations and elastic bands, in our DFT code (107 atoms): 175 s on one H100.", "a search for single sites' forms with the learned potential PET-OMat-S 1.0, which only proposes structures, 2 runs (107 to 108 atoms): 41 to 259 s each on 4 vCPUs (AMD EPYC, Intel Xeon).", "r²SCAN relaxations of one site, in our DFT code, 2 runs (107 to 108 atoms): 35 to 221 s each on 8 vCPUs (AMD EPYC, Intel Xeon 6975P-C)."]}